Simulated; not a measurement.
{"formula": "RhPdZn4", "space_group": "C2/m", "property": "optical response and colour of a metal", "method": {"name": "r²SCAN", "program": "dft", "known_error": "In our tests on 21 metals, its reflectance near 633 nm missed the measured one by 4 percentage points in the median, but by 19 to 28 in copper, TiN and AuAl₂, and in an earlier test by 38 in VN."}, "notes": ["The spectrum is that of independent particles, without local fields or spin–orbit coupling. The free electrons' damping isn't calculated, but taken as 0.1 eV. The transitions between bands are smeared by 0.1 eV, and their lifetimes, which would smooth peaks and dips, are left out.", "A reflectance is a flat surface's at normal incidence, and the colour is that of its mirror reflection in daylight. They and ε are means over polarisations. The film is free-standing and has that mean ε, and the sunlight is AM1.5G. The sphere is far smaller than the wavelength, and a value for a range is a mean over photon energy.", "The lowest plasmon is taken as the first energy at which ε₁ rises through zero with an ε₂ under 2, or under 5 if that zero is sharp. The strongest peak of energy loss can lie far higher. Over 8 eV ε₁ often grazes zero, so the plasmon can be many eV wide, and another zero could have counted. Its energy hasn't been tested against measurement."], "values": {"unscreened_plasma_energy_of_free_electrons_eV": 6.74, "least_unscreened_plasma_energy_over_polarisations_eV": 5.0, "polarisation_of_plasmon_and_onset": "in the direction in which the crystal conducts best", "lowest_plasmon_eV": 14.1, "interband_onset_eV": null, "reflectance_percent": {"450 nm": 51, "550 nm": 55, "633 nm": 60, "650 nm": 61}, "permittivity_at_633_nm": {"ε1": -5.5, "ε2": 13}, "interband_ε2": {"0.5 eV": 40, "0.75 eV": 24, "1 eV": 22, "1.25 eV": 17, "1.5 eV": 14, "2 eV": 13, "3 eV": 10, "5 eV": 7.7}, "plasmonic_quality_−ε1/ε2_at_633_nm": 0.42, "colour_CIELAB": {"L*": 79, "a*": 2, "b*": 4, "C*": 5}, "sunlight_absorbed_by_an_opaque_piece_percent": 34, "daylight_through_a_10_nm_film_percent": 32, "width_of_hyperbolic_range_eV": 0.0, "absorption_of_a_small_sphere_in_water_um2_per_um3": {"400 to 700 nm": 20, "700 to 1350 nm": 5.2}, "mean_interband_ε2_from_800_to_2500_nm": 21}, "structure": {"cell": {"a": 8.555, "b": 3.594, "c": 5.683, "beta": 109.39}, "sites": [["Rh", "2a", 0, 0, 0], ["Pd", "2c", 0, 0, 0.5], ["Zn", "4i", 0.3357, 0, 0.163], ["Zn", "4i", 0.3368, 0, 0.6733]], "relaxed_in": "r²SCAN", "starting_structure": "a calculated one from the Alexandria database"}, "ground_state": {"method": "r²SCAN", "program": "dft", "energy_above_hull_meV_per_atom": 64, "magnetic_order": "none"}, "notes_on_the_results": {"notes": ["The free electrons' plasma energy is 6.74 eV (7.8 nearly perpendicular to the bc plane, 7.1 along b and 5.0 at 4° from c). The plasmon is given for light polarised in the direction in which the crystal conducts best. With the transitions between bands, the lowest plasmon lies at 14.10 eV, where that polarisation's ε₁ rises through zero and ε₂, with the free electrons' part, is 1.4.", "For light polarised in the direction in which the crystal conducts best, the ε₂ of the transitions between bands is already over 1 at 0.3 eV, the lowest energy that is looked at, so no onset is given. A clear window, in which it stays under 1 just above the plasmon, is looked for only where the plasmon lies under 5 eV.", "At 633 nm, by axis, ε is −11 + 13i along b, −9.8 + 11i perpendicular to the bc plane and 3.8 + 15i along c. Depending on the polarisation, the reflectance runs from 46 to 67%, a contrast of 21 points.", "The absorption of a small sphere of it in water has no strong, clear peak between 0.5 and 5 eV, but rises to 65 μm² per μm³ by 5 eV. The sphere's plasmon needs ε₁ near −3.5 and a small ε₂.", "From 1.48 eV to 4.09 eV, ε₁ is negative for one polarisation and positive for another, and that is the widest of several such stretches. But to count as hyperbolic it has to be larger in size than ε₂ in both, and no such range is 0.05 eV wide. Within that stretch it comes nearest at 3.83 eV, where ε is −2.5 + 8.2i along b and 3.7 + 12i along c."]}, "run_times": {"this_property": ["r²SCAN single point with independent-particle optics (6 atoms, 784 k-points, 392-point k-mesh for the optics, 80 bands, k·p interpolation between the k-points): 1.7 min on 4 vCPUs (AMD EPYC)."]}}